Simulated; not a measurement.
{"series": "ScI* → Sc* + I*, on the clean faces of conductors", "what_changes": "the face", "about": "These values are gathered from the members' own records, and the series may have further members that aren't given here. A pair of members is compared in the methods that have both. The methods disagree on it if two put it in opposite orders, each by more than any stated margin, and it's otherwise too close to tell if one is within that margin. Signs are counted likewise. A percentage is null where the mean size is within the margin. Agreement between methods doesn't show that they're right.", "quantities": [{"quantity": "the reaction's energy, in eV", "methods_and_checks": ["Plane-wave PAW DFT. rev-vdW-DF2 made the structures and vibrations, from starts that learned potentials proposed, and r²SCAN+rVV10, optB88-vdW and RPBE are single points on those structures. optB88-vdW is close kin to rev-vdW-DF2, so their agreement shows little, and RPBE has no dispersion, so it binds large fragments too weakly. A star marks what is adsorbed. Each fragment is alone in its cell on a clean face, where a film that grows is crowded and rough. Energies are electronic, with no zero-point energy unless they say so. Against 9 binding energies of H, O and small molecules on Ru, Rh and Ir, derived from measurements, the mean absolute error was 0.33 eV (29% of the mean size) in rev-vdW-DF2, 0.49 (43%) in r²SCAN+rVV10, 0.33 (29%) in optB88-vdW and 0.29 (25%) in RPBE. In rev-vdW-DF2, all of them were too strong. RPBE's error is mostly that of NH₃ and two alkanes, which it binds too weakly or not at all. In rev-vdW-DF2, 7 differences between them of over 0.2 eV (0.61 on average) were 25% off, and 100% had the right sign. So rev-vdW-DF2 missed our pass mark (0.2 eV and 25%, with differences under 50% off and 85% right in sign). Trends between faces are barely tested. No measured case had a halogen, a precursor or a large ligand, or was on Mo or a compound. In all 26 whole reactions that were checked against tabulated enthalpies (of metal halides, carbonyls and RuO₄), all four methods put the way from the gaseous precursor to the film too far uphill, by a mean 1.6 to 1.9 eV a molecule (47% to 57% of the mean size). Their spread doesn't show this error, and how it's shared among the steps is unknown."], "members": [{"member": "Al₃Sc(111)", "rev-vdW-DF2": 0.83, "r²SCAN+rVV10": 0.94, "optB88-vdW": 0.87, "RPBE": 0.92}, {"member": "ScSi(010)", "rev-vdW-DF2": 0.36, "r²SCAN+rVV10": 0.53, "optB88-vdW": 0.36, "RPBE": 0.39}], "agreement": {"margin": 0.05, "all methods but RPBE": {"on_each_member's_sign": {"agree": 2, "disagree": 0}, "on_each_pair's_order": {"agree": 1, "disagree": 0}}, "all methods": {"on_each_member's_sign": {"agree": 2, "disagree": 0}, "on_each_pair's_order": {"agree": 1, "disagree": 0}}, "r²SCAN+rVV10 against rev-vdW-DF2": {"on_each_member's_sign": {"agree": 2, "disagree": 0}, "on_each_pair's_order": {"agree": 1, "disagree": 0}, "mean_difference": 0.14, "mean_absolute_difference_as_percent_of_the_mean_size": 23.5, "mean_absolute_difference_in_changes_between_members_as_percent_of_their_mean_size": 12.8}, "optB88-vdW against rev-vdW-DF2": {"on_each_member's_sign": {"agree": 2, "disagree": 0}, "on_each_pair's_order": {"agree": 1, "disagree": 0}, "mean_difference": 0.02, "mean_absolute_difference_as_percent_of_the_mean_size": 3.4, "mean_absolute_difference_in_changes_between_members_as_percent_of_their_mean_size": 8.5}, "RPBE against rev-vdW-DF2": {"on_each_member's_sign": {"agree": 2, "disagree": 0}, "on_each_pair's_order": {"agree": 1, "disagree": 0}, "mean_difference": 0.06, "mean_absolute_difference_as_percent_of_the_mean_size": 10.1, "mean_absolute_difference_in_changes_between_members_as_percent_of_their_mean_size": 12.8}}}, {"quantity": "the barrier, as the rise from the reactants to the highest of them, the top and the products, in eV", "methods_and_checks": ["Plane-wave PAW DFT. rev-vdW-DF2 made the structures and vibrations, from starts that learned potentials proposed, and r²SCAN+rVV10, optB88-vdW and RPBE are single points on those structures. optB88-vdW is close kin to rev-vdW-DF2, so their agreement shows little, and RPBE has no dispersion, so it binds large fragments too weakly. A star marks what is adsorbed. Each fragment is alone in its cell on a clean face, where a film that grows is crowded and rough. Energies are electronic, with no zero-point energy unless they say so. Against 15 barriers of small molecules on Ru, Rh, Ir and NiAl, derived from measurements (three are those of functionals that match molecular beams, one of them RPBE), the mean absolute error was 0.41 eV (46% of the mean size) in rev-vdW-DF2, 0.50 (55%) in r²SCAN+rVV10, 0.35 (39%) in optB88-vdW and 0.16 (18%) in RPBE. On average rev-vdW-DF2 put the 7 from the gas 0.56 eV (77%) too low, the 5 splittings on the surface 0.29 eV (31%) too low and the 3 recombinations 0.28 eV (22%) too high. In rev-vdW-DF2, 29 differences between them of over 0.2 eV (0.87 on average) were 58% off, and 86% had the right sign. So rev-vdW-DF2 missed our pass mark (0.2 eV and 25%, with differences under 50% off and 85% right in sign). RPBE met it. Trends between faces are barely tested. No measured case had a halogen, a precursor or a large ligand, or was on Mo or a silicide. In all 26 whole reactions that were checked against tabulated enthalpies (of metal halides, carbonyls and RuO₄), all four methods put the way from the gaseous precursor to the film too far uphill, by a mean 1.6 to 1.9 eV a molecule (47% to 57% of the mean size). Their spread doesn't show this error, and how it's shared among the steps is unknown."], "members": [{"member": "Al₃Sc(111)", "note": "In DFT a rough band between a minimum of the reactants and one of the products showed no saddle above both, so the top is the highest minimum on it.", "rev-vdW-DF2": 0.87, "r²SCAN+rVV10": 1.0, "optB88-vdW": 0.9, "RPBE": 0.94}, {"member": "ScSi(010)", "rev-vdW-DF2": 0.59, "r²SCAN+rVV10": 0.74, "optB88-vdW": 0.58, "RPBE": 0.6}], "agreement": {"margin": 0.05, "all methods but RPBE": {"on_each_member's_sign": {"agree": 2, "disagree": 0}, "on_each_pair's_order": {"agree": 1, "disagree": 0}}, "all methods": {"on_each_member's_sign": {"agree": 2, "disagree": 0}, "on_each_pair's_order": {"agree": 1, "disagree": 0}}, "r²SCAN+rVV10 against rev-vdW-DF2": {"on_each_member's_sign": {"agree": 2, "disagree": 0}, "on_each_pair's_order": {"agree": 1, "disagree": 0}, "mean_difference": 0.14, "mean_absolute_difference_as_percent_of_the_mean_size": 19.2, "mean_absolute_difference_in_changes_between_members_as_percent_of_their_mean_size": 7.1}, "optB88-vdW against rev-vdW-DF2": {"on_each_member's_sign": {"agree": 2, "disagree": 0}, "on_each_pair's_order": {"agree": 1, "disagree": 0}, "mean_difference": 0.01, "mean_absolute_difference_as_percent_of_the_mean_size": 2.7, "mean_absolute_difference_in_changes_between_members_as_percent_of_their_mean_size": 14.3}, "RPBE against rev-vdW-DF2": {"on_each_member's_sign": {"agree": 2, "disagree": 0}, "on_each_pair's_order": {"agree": 1, "disagree": 0}, "mean_difference": 0.04, "mean_absolute_difference_as_percent_of_the_mean_size": 5.5, "mean_absolute_difference_in_changes_between_members_as_percent_of_their_mean_size": 21.4}}}]}